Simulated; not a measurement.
{"film": "amorphous InGaZnO₄ (cooled at 3 K/ps)", "defect": "one H in an oxygen vacancy", "method": "Plane-wave PAW DFT in VASP 6.6.1, with the potentials In_d, Ga_d_GW, Zn, O and H, at 450 eV, in a periodic amorphous cell of about 72 metal atoms, made self-consistent at the one k-point (¼, ¼, ¼). Each run begins with a rough one in PBEsol, which in a charged cell gives a BRMIX warning, as it starts from neutral atoms. Every run is a single point at a structure that r²SCAN relaxed in our DFT code, in a cell that a learned potential had quenched. A defect's structure is a minimum from a search about one site. It needn't be the lowest there, nor its charge the stable one. The cell has one defect for about 100 O, and a uniform background cancels any charge. Its O are matched to the perfect film's by the least movement, which also names any vacant site, and a distance from the defect is from the nearest of that site and its H. r²SCAN and LAK are meta-GGAs, and HSE06 is a screened hybrid. A shift is a core electron's binding energy, as XPS sees it, less its element's mean in the perfect cell. An initial-state shift has no hole, and is that of the depth of r²SCAN's 1s level, for the metals too. A shift with the hole comes from the cost in total energy of taking an electron from one atom's O 1s, In 3d, Ga 2p or Zn 2p shell and out of the cell, while the valence electrons relax, without spin, and the atoms and the other core electrons are held. That cost less the 1s level's depth is set against its mean over eight O, or two atoms of that metal, drawn at random from the perfect cell, and the difference is added to the initial-state shift. A defect's cell is aligned with the perfect one on the levels of the half of the atoms that lie furthest from the defect. The atoms described are any hydroxyl's O, the nearest metal to any H on metal and, where electrons are trapped, the nearby metal or pair of metals whose spheres gain most s electrons in r²SCAN. Beside an H, those must also match the metals that hold the electrons in our DFT code. If that leaves no O or no metal, the most changed one is added, which is that within 4 Å whose 1s level the defect moves most, up or down. In, Ga and Zn count as bonded to O within 2.65, 2.35 and 2.5 Å, and to H within 2.45, 2.2 and 2.25, and H to O within 1.3.", "film's_making": "The film is modelled by 8 cubic, periodic and stoichiometric cells of 168 atoms, with no surface and no hydrogen of their own. A learned potential cooled each from a melt, at 3 K/ps from 1,900 to 700 K, at no pressure. r²SCAN relaxed the cells to zero pressure, though a cube keeps a shear stress of about 1 GPa, and aged them: it put a vacancy (neutral, and +2) or a proton at each O, or a hydride beside each metal atom, relaxed, undid that and relaxed again, and kept any form that was over 0.04 eV lower with no O–O or metal–metal bond. A wider search can still find lower ones. A sputtered or ALD film isn't made so, and its structure may differ.", "known_errors": "An initial-state shift can have the wrong sign beside a defect: in our first 450 or so defects, r²SCAN's hole added 0.4 to 1.0 eV at a hydroxyl, and took 0.3 to 1.0 eV from a metal with trapped electrons, 0.2 ± 0.1 from a hydride's metal and 0.1 ± 0.2 from an O beside a vacancy. Beside a charged defect that was alone, with no free carriers, the shifts would be roughly 0.2 eV higher for each positive charge and lower for each negative one, which can be 100% of them, and that isn't added. The few drawn atoms leave the zero of the shifts with a hole unsure by about 0.04 eV, or 8% of a shift of 0.5 eV. In five defects' cells, a cutoff of 600 eV or four k-points moved r²SCAN's shifts by at most 0.01 eV, or 2% of their mean size. Between gases, such shifts were within about 5% of those of PySCF with all electrons, though each metal had only two or three gases. No larger cell was tried, and no second code has repeated a film.", "lab_check": "Against hydroxyls' measured O 1s shifts in eight crystalline hydroxides and oxyhydroxides, r²SCAN's were 14% (0.16 eV) off on average, mostly too small, which passes our bar of 25%. LAK's and HSE06's were 12% off. In amorphous InGaZnO₄, ZnGa₂O₄ and ZnAl₂O₄, seven separations of O 1s from a metal's line, less the same in that metal's own oxide, were 92% (0.23 eV) off in r²SCAN, which misses that bar, though the sources themselves scatter by 0.1 to 0.3 eV. The shifts of metal–metal bonds in GaSe and InSe had the right sign and were 33% too small, but are too few for a test. No shift at a vacancy or a hydride was checked.", "series": "XPS shifts: single H atoms in oxygen vacancies in amorphous InGaZnO₄ (cooled at 3 K/ps)", "cell": {"name": "cell 3, site 72", "atoms_with_no_defect": "In24 Ga24 Zn24 O96", "side_Å": 12.85, "film's_density_g/cm³": 5.88}, "charge": "+1", "hydrogen_is": "H on metal", "metals_about_the_vacant_site_in_the_perfect_film": "InGaZn2", "atoms_within_4_Å_of_the_defect_or_described_below,_by_their_numbers_in_this_cell,_xyz_in_Å": "the vacant site: -0.16 -0.45 0.37; H 167: 0.00 0.00 0.00; Ga 43: -0.18 1.29 1.02; Zn 51: 0.90 -0.14 -1.45; O 118: -2.06 -0.82 1.39; Zn 69: -2.17 -1.86 -0.13; In 15: 0.42 -1.70 2.59; O 99: 2.05 -0.80 1.76; O 136: 1.29 2.35 0.68; O 107: 0.26 0.79 2.83; O 97: -1.77 2.06 0.65; O 142: 2.13 -1.61 -0.94; O 143: -0.27 -0.59 -2.92; O 149: -0.98 -2.95 -1.14; O 123: 1.55 1.61 -2.16; O 77: -3.15 -0.24 -1.15; In 17: -2.07 0.47 -2.77; Ga 31: 3.16 -1.63 0.59; In 3: -3.49 0.76 0.79; O 88: -1.33 -2.12 3.54; Zn 71: 2.39 0.90 2.78; O 125: 0.28 -3.94 1.81; Ga 44: 2.20 2.99 -0.85; Ga 46: -2.93 -1.06 3.07; O 116: -1.76 2.49 -2.46", "atoms": [{"line": "O 1s of atom 118", "is": "the most changed O within 4 Å", "neighbours_(and_how_many_O_each_metal_has)": "Zn at 1.85 Å (4 O), Ga at 1.91 Å (5 O), In at 2.21 Å (6 O)", "from_the_defect_Å": 2.18, "in_the_perfect_film": "Ga at 1.86 Å (5 O), Zn at 1.88 Å (5 O), In at 2.10 Å (6 O), Zn at 2.15 Å (5 O)", "moved_from_there_Å": 0.83, "initial-state_shift_in_r²SCAN_eV": -0.46, "of_which_the_change_from_the_perfect_film_eV": 0.45, "shift_with_the_hole_eV": {"r²SCAN": -0.64, "LAK": -0.66, "HSE06": -0.68}}, {"line": "Ga 2p of atom 43", "is": "the nearest metal to an H on metal", "neighbours": "O at 1.80, 1.84 and 1.93 Å; H at 1.65 Å; nearest metal Zn at 3.05 Å", "from_the_defect_Å": 1.65, "in_the_perfect_film": "O at 1.81, 1.84, 1.88 and 1.92 Å; nearest metal Zn at 3.07 Å", "moved_from_there_Å": 0.08, "initial-state_shift_in_r²SCAN_eV": 0.15, "of_which_the_change_from_the_perfect_film_eV": 0.27, "shift_with_the_hole_eV": {"r²SCAN": -0.04, "LAK": -0.04, "HSE06": -0.03}}], "other_atoms_within_4_Å": {"columns": "the atom (and its neighbours), its distance from the defect in Å, its initial-state shift in r²SCAN, and the change in that from the perfect film, in eV", "rows": ["Zn 51 (3 O and 1 H, was 4 O) 1.71 0.44 0.46", "Zn 69 (4 O, was 5 O) 2.50 0.12 0.28", "In 15 (5 O, was 6 O) 2.61 0.86 0.31", "O 99 (InGaZn) 2.63 0.10 0.33", "O 136 (Ga2Zn) 2.77 -0.20 -0.06", "O 107 (InGa2Zn) 2.79 0.47 0.12", "O 97 (InGaZn) 2.79 -0.43 -0.14", "O 142 (Ga2Zn) 2.84 0.24 0.06", "O 143 (In2Zn) 2.99 -0.35 0.09", "O 149 (InGaZn) 3.04 0.47 0.16", "O 123 (InGaZn2) 3.11 0.00 0.03", "O 77 (In3Zn) 3.36 -0.05 0.13", "In 17 (5 O) 3.50 -0.04 0.10", "Ga 31 (4 O) 3.54 -0.10 0.18", "In 3 (6 O) 3.56 -0.45 -0.06", "O 88 (In2GaZn) 3.76 0.35 0.04", "Zn 71 (4 O) 3.76 0.27 0.12", "O 125 (In4) 3.80 0.76 -0.02", "Ga 44 (5 O) 3.81 -0.41 -0.02", "Ga 46 (5 O) 3.91 -0.45 0.15", "O 116 (In3) 3.92 -0.55 0.02"]}, "initial-state_shifts_in_r²SCAN_of_the_cell's_95_O": {"mean_change_from_the_perfect_film_of_the_13_within_4_Å_eV": 0.09, "greatest_eV": {"here": 1.08, "at_the_same_sites_in_the_perfect_film": 1.07}, "number_over_+0.8_eV": {"here": 1, "at_the_same_sites_in_the_perfect_film": 1}}, "rough_addition_to_the_shifts_beside_the_defect_if_it_were_alone,_with_no_background_or_free_carriers,_as_a_point_charge_in_the_film's_calculated_static_permittivity_eV": 0.2, "mean_seconds_for_one_hole_on_16_vCPUs,_with_the_last_two_starting_from_r²SCAN's_orbitals": {"the start in PBEsol": 193, "r²SCAN": 369, "LAK": 606, "HSE06": 3024}, "run_times": ["r²SCAN ground state, with core levels and field gradients, in VASP, 2 runs (168 atoms): 441 to 847 s each on 16 vCPUs (AMD EPYC).", "single points with a core hole in r²SCAN, then LAK, then HSE06, in VASP, 2 runs (168 atoms): 3,095 to 5,294 s each on 16 vCPUs (AMD EPYC, Intel Xeon).", "LAK ground state, with core levels and field gradients, in VASP (168 atoms): 799 s on 16 vCPUs (AMD EPYC).", "HSE06 ground state, with core levels and field gradients, in VASP (168 atoms): 3,253 s on 16 vCPUs (AMD EPYC)."]}